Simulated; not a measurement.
{"formula": "NpOs2", "space_group": "Fd-3m", "property": "Mössbauer parameters", "of": {"nucleus": "237Np"}, "method": {"name": "r²SCAN", "program": "dft", "known_error": "In our tests its isomer shifts missed 6 measured ones by 6 mm/s on average, of a range of 92."}, "notes": ["The parameters are for atoms at rest. They are calculated with harder PAW data than usual. Velocities are for the γ ray of 59.54 keV.", "The isomer shift is against NpAl₂, from the density at the nucleus by a straight line that is fitted to the measured shifts of 6 sites. So few sites, of which only one is in a metal, make the known error itself unsure. The one of Np(VI) was missed by 16 mm/s when it was left out of the fit.", "The remaining notes are on the crystal's structure and ground state.", "A real form can lie above another if it is made at high pressure or temperature. DFT can also misrank two forms, as r²SCAN puts rutile above anatase, and hcp Co above bcc.", "A partly filled 5f shell has several states in r²SCAN, and a calculation can end in one that is up to 0.1 eV per atom above the lowest, with another gap and another ranking of the magnetic orders. In our tests, r²SCAN's volumes for metals with moments on uranium, plutonium or americium ran from 6% too small to 15% too large.", "The ground state's moments on neptunium are the spins alone, without the orbital moments that spin–orbit coupling brings. The real moments on neptunium, and their order, may be quite different, and in many such metals they vanish.", "DFT can miss strong correlation in the 5f bands of neptunium, so the real states at the Fermi level may be quite different.", "r²SCAN can give a metal moments that are too large, or that the real one lacks, and can choose the wrong order."], "caution": "The crystal's structure or ground state is in some doubt; see the notes after the results.", "values": {"sites": {"Np": {"isomer_shift_mm_per_s": -12, "quadrupole_coupling_mm_per_s": 0}}}, "structure": {"origin_choice": 2, "cell": {"a": 7.554}, "sites": [["Np", "8a", 0.125, 0.125, 0.125], ["Os", "16d", 0.5, 0.5, 0.5]], "relaxed_in": "r²SCAN", "starting_structure": "a measured one from the Crystallography Open Database"}, "ground_state": {"method": "r²SCAN", "program": "dft", "energy_above_hull_meV_per_atom": 14, "magnetic_order": "ferromagnetic"}, "notes_on_the_results": {"notes": ["No hyperfine field is given, since at Np it usually comes mostly from the 5f electrons' orbital moment, which needs spin–orbit coupling.", "The remaining notes are on the crystal's structure and ground state.", "The crystal lies 14 meV per atom above another structure of this formula, one built by analogy with a form of CeOs₂, in space group P6_3/mmc."]}, "run_times": {"this_property": ["r²SCAN single point with electric field gradients (6 atoms, 15×15×15 k-mesh, spin-polarised, 800 eV cutoff): 37 s on 16 vCPUs (AMD EPYC).", "r²SCAN single point with electric field gradients (6 atoms, 12×12×12 k-mesh, spin-polarised, 800 eV cutoff): 72 s on 4 vCPUs (AMD EPYC).", "Together these used 15 vCPU-minutes."]}}